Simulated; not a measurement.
{"formula": "SmRh3Si2", "space_group": "P6/mmm", "property": "orbital make-up of the electronic states", "method": {"name": "r²SCAN, with Löwdin's projections of the states", "program": "our DFT code", "known_error": "In our tests on 61 crystals, our DFT code and VASP agreed within 0.05 eV on a centre and 1 point on a share nine times in ten, but another choice of orbitals often changes a share by 10 to 60% of itself, and typically moves a centre by 0.1 eV, or by 0.3 for an early metal's d and 0.7 for a metal's p."}, "notes": ["Our DFT code projects the states on free atoms' orbitals, made orthogonal by Löwdin's method, and our own script averages over energy, so counts and shares are approximate.", "A shell's centre is the mean energy of the middle 80% of its filled states, over all its element's atoms, and its marks are the means around their 10% and 90% points. Its count includes its share of the bonds, so a formally empty shell has one too.", "Energies are from the Fermi level, and states are counted down to −12 eV, or −17 for Sm 5d and Si 3p. A shell may have gaps between its marks, so its centre is a mean and needn't be a level. Weight in a distant band can pull a mark far out, and the centre too.", "Densities of states are of both spins, and are converged to about 5%, except beside narrow peaks and in dips. Those at the Fermi level are averaged over about 0.1 eV, so beside a steep edge they take in its tail.", "The rest of the states lies in shells that aren't named, such as most elements' outer s, or in no orbital, as between the atoms. Most metals' empty p shells aren't projected on, so their neighbours' counts and shares take in part of that weight.", "The d shell of Sm is wide enough to take in part of the neighbours' states, so its weight in the filled states and at the Fermi level can be too high.", "The remaining notes are on the crystal's structure and ground state.", "A real form can lie above another if it is made at high pressure or temperature. DFT can also misrank two forms, as r²SCAN puts rutile above anatase, and hcp Co above bcc.", "Sm is calculated as trivalent, with its 4f electrons held in the core, so their moment and levels are left out. Its PAW file is pslibrary's, regenerated with an added f projector that was set by agreement with VASP."], "values": {"filled_shells": {"Sm 5d": {"electrons_per_atom": 2.0, "centre_eV": -2.88, "lower_mark_eV": -7.1, "upper_mark_eV": -0.6}, "Rh 4d": {"electrons_per_atom": 8.4, "centre_eV": -3.17, "lower_mark_eV": -5.7, "upper_mark_eV": -1.4}, "Si 3p": {"electrons_per_atom": 2.7, "centre_eV": -4.29, "lower_mark_eV": -6.6, "upper_mark_eV": -1.1}}, "states_at_the_fermi_level_per_eV_per_atom": 0.24, "mean_states_per_eV_per_atom_in_ranges_from_the_fermi_level": {"−1.5 to 0 eV": 0.52, "−0.3 to 0 eV": 0.31, "0 to 0.3 eV": 0.22, "0 to 1.5 eV": 0.57}, "shares_at_the_fermi_level_percent": {"Rh 4d": 42, "Si 3p": 27, "Sm 5d": 17, "the rest": 14}, "states_at_the_fermi_level_per_eV_per_atom_of_its_element": {"Sm 5d": 0.24, "Rh 4d": 0.2, "Si 3p": 0.2}}, "structure": {"cell": {"a": 5.536, "c": 3.639}, "sites": [["Sm", "1a", 0, 0, 0], ["Rh", "3g", 0.5, 0, 0.5], ["Si", "2c", "1/3", "2/3", 0]], "relaxed_in": "r²SCAN", "starting_structure": "a calculated one from the Materials Project"}, "ground_state": {"method": "r²SCAN", "program": "our DFT code", "energy_above_hull_meV_per_atom": 45, "magnetic_order_without_4f_moments": "none"}, "notes_on_the_results": {"notes": ["Within 1.5 eV of the Fermi level the density of states, per eV and atom and averaged over about 0.1 eV, is highest (1.13) at the lower end of that range. Within 1.5 eV of the Fermi level it is lowest (0.21) at +0.10 eV.", "The remaining notes are on the crystal's structure and ground state.", "The crystal lies 45 meV per atom above another structure of this formula, one built by analogy with a form of CeRh₃Si₂, in space group Imma."]}, "run_times": {"this_property": ["Our DFT code, r²SCAN single point with density of states (6 atoms, 640 k-points, 3,528-point k-mesh for the density of states): 21 s on 4 vCPUs (AMD EPYC)."]}}